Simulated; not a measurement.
{"formula": "AuIn2Se", "space_group": "Cmc2_1", "property": "Bader charges", "method": {"name": "r²SCAN+rVV10, with Bader's analysis of the density", "program": "our DFT code", "known_error": "In our tests on over 100 crystals, our DFT code's and VASP's mean charges of an element differed by 0.01 e in the median, and by about 0.3 e at most, in perchlorates, where our DFT code's match a calculation with all the electrons."}, "notes": ["A Bader charge is not an oxidation state: in a salt it's usually smaller, and in an alloy it also counts how the atoms share the space.", "Our own script averages the atoms' charges, and gives any maximum of the density on a bond between two like atoms of a non-metal or metalloid to those atoms.", "Electrons between the atoms, as in an electride, count as an atom's unless the density has a maximum there.", "The values leave out spin–orbit coupling."], "structure": {"cell": {"a": 4.131, "b": 18.036, "c": 5.512}, "sites": [["Au", "4a", 0, 0.0234, 0], ["In", "4a", 0, 0.1633, 0.1639], ["In", "4a", 0, 0.4385, 0.2003], ["Se", "4a", 0, 0.3059, 0.978]], "relaxed_in": "r²SCAN+rVV10", "starting_structure": "a calculated one from the Alexandria database"}, "values": {"mean_charges_e": {"Au": -0.75, "In": 0.81, "Se": -0.88}, "mean_basin_volumes_Å3": {"Au": 25.5, "In": 22.2, "Se": 32.8}}, "ground_state": {"method": "r²SCAN+rVV10", "program": "our DFT code", "energy_above_hull_meV_per_atom": 53, "magnetic_order": "none"}, "run_times": {"this_property": ["Our DFT code, r²SCAN+rVV10 single point with Bader charges (8 atoms, 450 k-points): 18 s on 16 vCPUs (AMD EPYC)."]}}